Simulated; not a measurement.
{"formula": "CoSc2SnO6", "space_group": "R3", "property": "band gap", "method": {"name": "HSE06, without phonons or spin–orbit coupling, but for the values that name the coupling", "program": "dft", "known_error": "In our tests on 44 magnetic insulators of 3d metals, HSE06 missed the measured gap, mostly an edge of absorption, by 0.7 eV on average, and was usually too wide."}, "notes": ["Whether the gap is direct is judged in the zone of the magnetic cell, which is twice as large as the crystal's primitive cell and folds its bands.", "Excitations within a partly filled d shell can absorb light far below this gap.", "That is with the moments along c, and is only an estimate, since a magnet's band edges may be other states in the two methods.", "The remaining notes are on the crystal's structure and ground state.", "r²SCAN+U can choose the wrong magnetic order, or give one to a crystal that really has none."], "values": {"band_gap_eV": 4.16, "gap_type": "indirect, but nearly direct", "least_direct_gap_eV": 4.18, "band_gap_with_spin_orbit_eV": 4.15, "sizes_of_the_largest_moments_within_atomic_spheres_μB": {"Co": 2.62}}, "structure": {"cell": {"a": 5.306, "c": 14.249}, "sites": [["Co", "3a", 0, 0, 0], ["Sc", "3a", 0, 0, 0.2145], ["Sc", "3a", 0, 0, 0.7143], ["Sn", "3a", 0, 0, 0.5064], ["O", "9b", 0.0072, 0.3091, 0.1094], ["O", "9b", 0.0387, 0.6692, 0.274]], "relaxed_in": "r²SCAN+U (U = 2.3 eV on Co)", "starting_structure": "a calculated one from the Alexandria database"}, "ground_state": {"method": "r²SCAN+U", "program": "dft", "energy_above_hull_meV_per_atom": 44, "band_gap_eV": 3.41, "band_gap_with_spin_orbit_eV": 3.4, "magnetic_order": "antiferromagnetic"}, "notes_on_the_results": {"notes": ["The gap with spin–orbit coupling is HSE06's, less the 0.01 eV that the coupling takes from the gap in r²SCAN+U on this structure."]}, "run_times": {"this_property": ["HSE06 single point with band energies (20 atoms, 25 k-points, bands at 6 k-points, spin-polarised): 63 s on 16 vCPUs (AMD EPYC)."]}}